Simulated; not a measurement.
{"title": "H₂O₂ breaking the Si–Ge dimer bond of (*Ge)(*GeH)(*Si)SiH, on Si₀.₅Ge₀.₅(100)-(2×1), with one H on each dimer atom, at site 2", "sort": "cleavage of a dimer bond", "process": "chemical etching, by neutral molecules or atoms in a vacuum, with no ions, light or solvent", "equation": "(*Ge)(*GeH)(*Si)SiH + H₂O₂(g) → (*Ge)(*Si)SiH(OH) + *GeH(OH)", "notation": "A star marks an atom that is bound to the rest of the solid, a dot a dangling bond, and (g) one molecule or atom in the gas.", "surface": "Si₀.₅Ge₀.₅(100)-(2×1), with one H on each dimer atom.", "molecules": ["H₂O₂, hydrogen peroxide"], "series": [{"series": "A molecule breaks one of a surface atom's bonds (the proton's relay: none; the surface: Si₀.₅Ge₀.₅(100)-(2×1), with one H on each dimer atom; the site: 2; the bond: to *GeH (a dimer bond); the atom's end groups: H; the atom's bonds to the solid: 3)", "what_changes": "the etchant", "here": "H₂O₂"}, {"series": "A molecule breaks one of a surface atom's bonds (the etchant: H₂O₂; the proton's relay: none; the surface: Si₀.₅Ge₀.₅(100)-(2×1), with one H on each dimer atom; the site: 2; the atom's end groups: H; the atom's bonds to the solid: 3; the kind of bond: one to the solid)", "what_changes": "the bond", "here": "to *GeH (a dimer bond)"}, {"series": "A molecule breaks one of a surface atom's bonds (the etchant: H₂O₂; the proton's relay: none; the atom's end groups: H; the atom's bonds to the solid: 3; the kind of bond: one to the solid)", "what_changes": "the surface and its site, and where an atom has unlike bonds the one that breaks", "here": "Si₀.₅Ge₀.₅(100)-(2×1), with one H on each dimer atom; site 2; (*Ge)(*GeH)(*Si)SiH; bond to *GeH (a dimer bond)"}], "method": {"slab": "The slab was cut from the bulk crystal, with 7 atomic layers and an H-capped back. The lowest 2 layers and their H are held. For this record DFT relaxed all but the 32 held atoms of the slab's 80 (Ge₂₈Si₂₈H₂₄), in a periodic cell of 11.07 by 11.07 Å at 90° (1.22 nm²) that is 27.5 Å high.", "dft": "Plane-wave PAW DFT, with a cutoff of 540 eV (around which the plane waves fade out), a 2×2 mesh of k-points shifted from Γ by 0.5 and 0.5 of a step, Gaussian smearing of 0.01 eV and a dipole correction. Each gas is one molecule in a box, at the same cutoff. Structures were converged on r²SCAN+rVV10's own forces, to 0.03 eV/Å unless a doubt says otherwise, by our optimiser, in which a learned potential only chooses the next point. Each energy is then a single point with a search for lower electronic states, magnetic ones included. The values in HSE06-D3(BJ), rev-vdW-DF2, RPBE and ωB97M-V are such single points on r²SCAN+rVV10's structures, and not those methods' own minima or saddles. RPBE has no dispersion term, so can put a state that dispersion binds, as it does a large adsorbed molecule, far too high.", "search": "Paths were searched with the potential PET-MAD (PET-MAD-S 1.6, learned from r²SCAN without spin), with D3(BJ) added. From 1 choice of reacting atoms it relaxed 112 poses with the bonds half made, tried to climb from 17 of them to saddles, and drove the bonds from 26 other starts, and found 1 path. One of the lowest paths was then tried in DFT. A path, or another reaction altogether, may exist. Beside those counts, a second search from 40 new starts, with another learned potential, offered DFT no further path. Paths that begin after some other reaction were refused. That was so for 5 of the first search's tries, so another reaction may come first. Products with no other broken bond were also sought from every side of the bond. DFT also relaxed an adsorbed form that an earlier search had met on this surface, for this step or another. That gave the adsorbed complex. In a further try DFT led the etchant to the bond along 1 open line, which PET-MAD had helped to choose. On a line, one of the etchant's atoms was held near points 0.2 Å apart while the rest relaxed roughly, and was then let go. Saddles were sought freely from the humps of any line that ended as asked. Of 1 start, none gave the step's new bonds with no other change, and none took the etchant to another atom or bond.", "zero_point_terms": "They are harmonic, from the vibrations of 12 atoms at and around the reacting bonds, with all the others held.", "warnings": "The optimiser's points go through the program's interface for dynamics, which can warn of a trajectory's energy whenever the search jumps to an unrelated structure. A real change of electronic state at a given structure shows against its single point, and is then listed as a doubt."}, "known_errors": ["Where 17 saddles from the same search were set against experiments, mostly for small molecules on silicon and metals, r²SCAN+rVV10's energy from the gas was off by 0.38 eV on average (70% of their mean size), and too low in 16. Against seven measured activation energies of eliminations from silanes, halodisilanes and germanes in the gas, r²SCAN+rVV10 with zero-point terms was off by 0.18 eV on average (8%), and missed our mark on the changes between like reactions (0.28 eV off, or about 100% of their mean size). On those molecules ωB97M-V (7%) and CCSD(T) (5%) met our marks. The highest step of one atom's removal didn't predict the measured activation energies of eight whole etches of Si and SiO₂, and missed our mark. Three of those, all by halogens or their atoms, had a stage for which no path to a stable product was found, and the other five were off by 0.8 eV on average (about 80%).", "In a random 44 steps with a whole barrier, a harder search from another seed moved that by a mean 0.04 eV (3%), and lowered no highest saddle by over 0.05 eV, but in two it found only a barrier 0.3 or 0.5 eV (5 or 48%) higher. Of eight with a partial or stray path, it lowered one by 1.05 eV (75% of those barriers' mean). Of 11 with no barrier, it gave a saddle in one. ", "Energies are electronic ones, extrapolated to no smearing, with no zero-point, thermal or entropy terms and no spin–orbit coupling. They hold for this slab and coverage, and the slab's size wasn't varied for this case."], "doubts": ["In this step both of the molecule's halves form new bonds. A step in which one atom is taken and the rest escapes as a radical wasn't searched, and may be easier.", "The alloy is one random arrangement, with each layer half Ge and every dimer Si–Ge, whereas Ge gathers at a real face."], "reacting_bonds": {"mechanism_searched": "The reacting Si atom gains OH, and the Ge atom from which it parts gains OH.", "where_the_product's_search_began": "directly", "bonds_to_form": ["Si49–O81", "Ge52–O82"], "bonds_to_break": ["O81–O82", "Si49–Ge52"]}, "outcome": "No path for this step was found, so the barrier is unknown. The search ended thus: “It reacted in another way first.” The product is the lowest that a separate search with the potential found, relaxed by DFT.", "values": [{"quantity": "barrier", "definition": "No path was found.", "eV": null}, {"quantity": "adsorption energy", "definition": "The energy of the adsorbed complex less that of the reactants apart. It's negative where the gas binds, before it reacts. Only places near the reacting sites were searched.", "eV": {"r²SCAN+rVV10": -0.32, "HSE06-D3(BJ)": -0.28, "rev-vdW-DF2": -0.28, "RPBE": 0.11, "ωB97M-V": -0.31}, "agreement": "The slab's 4 methods with dispersion agree on the sign, and span 0.04 eV, or 12% of r²SCAN+rVV10's value. RPBE, without dispersion, has the opposite sign to r²SCAN+rVV10.", "zero_point_term_to_add_eV": {"r²SCAN+rVV10": 0.03}}, {"quantity": "reaction energy", "definition": "The energy of the surface after the step less that of the reactants apart. It's negative where the step releases energy.", "eV": {"r²SCAN+rVV10": -4.71, "HSE06-D3(BJ)": -4.58, "rev-vdW-DF2": -4.44, "RPBE": -3.85, "ωB97M-V": -4.74}, "agreement": "The slab's 4 methods with dispersion agree on the sign, and span 0.30 eV, or 6% of r²SCAN+rVV10's value. RPBE, without dispersion, has the same sign as r²SCAN+rVV10.", "zero_point_term_to_add_eV": {"r²SCAN+rVV10": 0.06}}], "states": {"about": "All of these are r²SCAN+rVV10's, unless a key names another method. An atom's number is its place in the cell, and a bonded neighbour is any atom within about 1.3 times the sum of the covalent radii, which at a saddle can be a mere contact. Energies count from the surface before the step, with any arriving gas far away. Stiff vibrations are the harmonic ones above 1300 cm⁻¹, of the atoms around the reacting bonds alone. Bader's charges are left out where their basins were doubtful, and on a slab with covalent bonds between like atoms, where their signs can mislead. Löwdin's are on another scale, and are too positive by the electrons that their orbitals miss, as their mean shows. A slab's gap and edges are those of the whole thin slab at its k-points, surface states and underside included, so they aren't the material's own. Those points omit Γ, so they can overstate even the slab's gap, and serve only to compare states. Where a molecule has no bound empty level, its LUMO is a state of its box. The dipole is the whole cell's, and is positive where its positive end is on top.", "in_order": [{"state": "the surface before the step", "is": "a minimum", "lengths_Å": {"Si49–Ge52": 2.45}, "stiff_vibrations_per_cm": [2054, 2159], "bonded_neighbours_Å": {"Si49": "H73 1.49, Si42 2.36, Ge41 2.40, Ge52 2.45", "Ge52": "H76 1.54, Ge44 2.44, Ge45 2.45, Si49 2.45"}, "loewdin_charges_e": {"Si49": 0.2, "Ge52": 0.08, "mean of all atoms": 0.03}, "gap_eV": {"r²SCAN+rVV10": 1.68, "HSE06-D3(BJ)": 2.07}, "band_edges_from_the_vacuum_eV": {"r²SCAN+rVV10": {"highest_filled": -5.06, "lowest_empty": -3.38}, "HSE06-D3(BJ)": {"highest_filled": -5.27, "lowest_empty": -3.2}}, "dipole_e_Å": 0.01}, {"state": "the arriving gas", "is": "a molecule of H₂O₂", "lengths_Å": {"O81–O82": 1.45}, "stiff_vibrations_per_cm": [1335, 1441, 3755, 3759], "bonded_neighbours_Å": {"O81": "H83 0.97, O82 1.45", "O82": "H84 0.97, O81 1.45"}, "loewdin_charges_e": {"O81": -0.36, "O82": -0.36, "mean of all atoms": 0.04}, "homo_lumo_gap_eV": {"r²SCAN+rVV10": 5.96, "HSE06-D3(BJ)": 7.36}}, {"state": "the adsorbed complex", "is": "a minimum off the path, the lowest that was found with the gas whole, which may lie at another site", "energy_eV": -0.32, "lengths_Å": {"O81–O82": 1.45, "H84–H80": 1.82, "H83–Si53": 2.88}, "stiff_vibrations_per_cm": [1355, 1424, 2054, 2185, 3623, 3677], "bonded_neighbours_Å": {"Si53": "H77 1.50, Ge46 2.39, Ge45 2.39, Ge50 2.44", "H80": "Ge56 1.55", "O81": "H83 0.97, O82 1.45", "O82": "H84 0.97, O81 1.45", "H83": "O81 0.97", "H84": "O82 0.97"}, "loewdin_charges_e": {"Si53": 0.21, "H80": -0.06, "O81": -0.35, "O82": -0.34, "H83": 0.42, "H84": 0.41, "mean of all atoms": 0.03}, "gap_eV": {"r²SCAN+rVV10": 1.67, "HSE06-D3(BJ)": 2.07}, "dipole_e_Å": -0.06}, {"state": "the surface after the step", "is": "a minimum", "energy_eV": -4.71, "lengths_Å": {"Si49–O81": 1.63, "Ge52–O82": 1.83, "O81–O82": 2.63, "Si49–Ge52": 4.43}, "stiff_vibrations_per_cm": [2035, 2164, 3278, 3824], "bonded_neighbours_Å": {"Si49": "H73 1.49, O81 1.63, Si42 2.37, Ge41 2.41", "Ge52": "H76 1.54, O82 1.83, Ge45 2.43, Ge44 2.43", "O81": "H83 0.99, Si49 1.63", "O82": "H84 0.96, Ge52 1.83"}, "loewdin_charges_e": {"Si49": 0.79, "Ge52": 0.56, "O81": -0.75, "O82": -0.71, "mean of all atoms": 0.03}, "gap_eV": {"r²SCAN+rVV10": 1.7, "HSE06-D3(BJ)": 2.1}, "band_edges_from_the_vacuum_eV": {"r²SCAN+rVV10": {"highest_filled": -5.04, "lowest_empty": -3.34}, "HSE06-D3(BJ)": {"highest_filled": -5.27, "lowest_empty": -3.17}}, "dipole_e_Å": 0.02}]}, "structures": {"about": "Positions in Å of the reacting groups and the atoms that hold them, with the vacuum along +z. The minima and saddles are r²SCAN+rVV10's. The slab is periodic in its plane, so two bonded atoms may be printed a cell apart.", "the surface before the step": "Ge41 4.23 4.08 13.94; Si42 6.99 6.84 13.84; Ge44 6.83 1.44 13.93; Ge45 9.63 4.24 13.85; Si49 6.06 5.08 15.11; Ge52 7.78 3.32 15.16; H73 5.72 5.49 16.50; H76 8.18 2.98 16.60", "the surface after the step": "Ge41 4.21 4.12 13.98; Si42 6.95 6.88 13.86; Ge44 6.83 1.37 13.92; Ge45 9.69 4.23 13.84; Si49 5.41 5.76 15.28; Ge52 8.51 2.60 15.20; H73 4.38 6.79 15.60; H76 9.52 1.57 15.76; O81 5.98 5.25 16.71; O82 7.88 3.43 16.70; H83 6.69 4.56 16.72; H84 7.87 2.83 17.45"}, "run_times": ["search for the step's paths with the learned potential PET-MAD and D3(BJ), 2 runs (84 atoms): 1,205 to 5,697 s each on 16 vCPUs (AMD EPYC).", "starts for a second search with the learned potential PET-MAD and D3(BJ), 2 runs (84 atoms): 140 to 236 s each on 8 vCPUs (AMD EPYC).", "searches for saddles and their ends with a learned potential, and not DFT, 2 runs (84 atoms): 128 to 201 s each on one shared H100.", "r²SCAN+rVV10 relaxation, with the learned potential PET-MAD choosing the steps, 14 runs (80 to 84 atoms): 41 to 163 s each on 16 vCPUs (AMD EPYC, AMD EPYC 9755, Intel Xeon, Intel Xeon 6975P-C).", "r²SCAN+rVV10 single point, with a search for lower electronic states, 20 runs (80 to 84 atoms): 64 to 204 s each on 16 vCPUs (AMD EPYC, AMD EPYC 9755, Intel Xeon).", "r²SCAN+rVV10 relaxation of a molecule in the DFT code, with the learned potential PET-MAD choosing the steps (4 atoms): 34 s on 8 vCPUs (Intel Xeon).", "r²SCAN+rVV10 single point of a molecule in the DFT code, with a search for lower electronic states (4 atoms): 22 s on 8 vCPUs (AMD EPYC).", "r²SCAN+rVV10 search for saddles and their ends in the DFT code, with the learned potential PET-MAD choosing the steps, 2 runs (84 atoms): 1,912 to 3,584 s each on 16 vCPUs (AMD EPYC, Intel Xeon).", "search for the lowest product with the learned potential PET-MAD and D3(BJ) (84 atoms): 254 s on 16 vCPUs (AMD EPYC).", "rev-vdW-DF2 single point of a molecule in the DFT code, with a search for lower electronic states (4 atoms): 14 s on 8 vCPUs (AMD EPYC).", "RPBE single point of a molecule in the DFT code, with a search for lower electronic states (4 atoms): 11 s on 8 vCPUs (AMD EPYC).", "HSE06-D3(BJ) single point of a molecule in the DFT code, with a search for lower electronic states (4 atoms): 21 s on 8 vCPUs (AMD EPYC).", "ωB97M-V single point of a molecule in the DFT code, with a search for lower electronic states (4 atoms): 61 s on 8 vCPUs (AMD EPYC).", "rev-vdW-DF2 single point, with a search for lower electronic states, 4 runs (80 to 84 atoms): 69 to 140 s each on 16 vCPUs (AMD EPYC, AMD EPYC 9755, Intel Xeon).", "RPBE single point, with a search for lower electronic states, 4 runs (80 to 84 atoms): 61 to 84 s each on 16 vCPUs (AMD EPYC, Intel Xeon 6975P-C).", "HSE06-D3(BJ) single point, with a search for lower electronic states, 3 runs (80 to 84 atoms): 16 to 17 s each on one H200.", "ωB97M-V single point, with a search for lower electronic states, 2 runs (80 to 84 atoms): 45 to 46 s each on one H200.", "r²SCAN+rVV10 force constants by finite differences in the DFT code, 11 runs (80 to 84 atoms): 335 to 1,535 s each on 16 vCPUs (AMD EPYC, AMD EPYC 9755, Intel Xeon, Intel Xeon 6975P-C).", "r²SCAN+rVV10 force constants by finite differences in the DFT code (4 atoms): 80 s on 8 vCPUs (AMD EPYC).", "HSE06-D3(BJ) single point, with a search for lower electronic states (84 atoms): 20 s on one H100.", "ωB97M-V single point, with a search for lower electronic states (84 atoms): 49 s on one H100.", "rev-vdW-DF2 single points on 3 structures in the DFT code, with a search for lower electronic states, 2 runs (84 atoms): 372 to 394 s each on 16 vCPUs (AMD EPYC 9755).", "RPBE single points on 3 structures in the DFT code, with a search for lower electronic states, 2 runs (84 atoms): 421 to 589 s each on 16 vCPUs (AMD EPYC 9755).", "HSE06-D3(BJ) single points on 3 structures in the DFT code, with a search for lower electronic states, 2 runs (84 atoms): 60 to 86 s each on one H100.", "single points of a molecule or a capped cluster in HSE06-D3(BJ), ωB97M-V, r²SCAN+rVV10, in a triple-zeta basis, in the DFT code, 9 runs (4 to 29 atoms): 7 to 74 s each on 8 vCPUs (AMD EPYC, AMD EPYC 9755, Intel Xeon).", "search for open lines to the bond with the learned potential PET-MAD and D3(BJ) (84 atoms): 532 s on 16 vCPUs (AMD EPYC).", "r²SCAN+rVV10 search for a direct attack in the DFT code, with the learned potential PET-MAD choosing the steps, 2 runs (84 atoms): 424 to 1,022 s each on 16 vCPUs (AMD EPYC, Intel Xeon).", "search for an intact product with the learned potential PET-MAD and D3(BJ) (84 atoms): 422 s on 16 vCPUs (AMD EPYC)."]}